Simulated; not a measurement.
{"formula": "Ba3TeO6", "space_group": "P2_1/c", "property": "relaxed structure and formation energy", "method": {"name": "r²SCAN", "program": "dft", "known_error": "On oxides and halides in our tests, it missed measured formation enthalpies by 0.07 eV per atom and volumes by 1% on average. Its competing phases and elements may have used one too. Put on one zero, their energies agreed within 0.13 meV per atom in nine of ten, but about one magnetic run in fifty ended in another state."}, "notes": ["A learned potential took the relaxation's first steps, and DFT finished it. No distortion of lower symmetry was looked for, except any that an order of spins or orbitals brings, so the crystal may be unstable against one.", "The values with spin–orbit coupling rest on a further run, with no atom moved. All the others leave it out.", "The hull is built from a list of measured and predicted phases of these elements, in the same method. Most of those were relaxed by a learned potential and then loosely by DFT, which in a few left the potential's cell as it was.", "A label such as Ba1 counts that element's sites, in the structure's order.", "The formation energy is relative to bcc Ba, trigonal Te and O₂ molecules.", "The gap in r²SCAN is typically 20 to 30% too narrow, by our tests."], "structure": {"cell": {"a": 6.24, "b": 6.228, "c": 10.688, "beta": 124.61}, "sites": [["Ba", "2a", 0, 0, 0], ["Ba", "4e", 0.261, 0.0271, 0.7519], ["Te", "2d", 0.5, 0, 0.5], ["O", "4e", 0.2069, 0.0246, 0.2887], ["O", "4e", 0.3008, 0.69, 0.0411], ["O", "4e", 0.3692, 0.2454, 0.5502]], "relaxed_in": "r²SCAN", "before_relaxation": {"source": "a calculated one from the Alexandria database", "space_group": "P2_1/c", "cell": {"a": 6.288, "b": 6.34, "c": 10.815, "beta": 124.52}, "sites": [["Ba", "2a", 0, 0, 0], ["Ba", "4e", 0.2616, 0.0318, 0.7507], ["Te", "2d", 0.5, 0, 0.5], ["O", "4e", 0.2047, 0.0303, 0.2889], ["O", "4e", 0.2961, 0.6863, 0.0405], ["O", "4e", 0.3748, 0.2466, 0.5532]]}}, "values": {"formation_energy_eV_per_atom": -2.481, "energy_above_hull_meV_per_atom": 16, "cohesive_energy_eV_per_atom": 5.02, "band_gap_eV": 4.11, "gap_is_direct": false, "least_direct_gap_eV": 4.21, "density_g_per_cm3": 6.17, "volume_Å3_per_atom": 17.09, "magnetic_order": "none", "formation_energy_with_spin_orbit_eV_per_atom": -2.474, "band_gap_with_spin_orbit_eV": 4.12, "least_direct_gap_with_spin_orbit_eV": 4.22, "dimensions_of_bonding": 3, "is_polar": false, "nearest_neighbours_Å": {"Te–O": 1.94, "Ba–O": 2.55}, "neighbours": {"Ba1": "6 O (2 at 2.55 and 4 at 2.59 Å) [BaO₆ octahedron, angles 86 to 94°]", "Ba2": "11 O at 2.71 to 3.63 Å [1 more O at 3.79 Å]", "Te": "6 O (4 at 1.94 and 2 at 1.95 Å) [TeO₆ octahedron]", "O1": "1 Te at 1.94 Å and 5 Ba (3 at 2.59 to 2.87 and 2 at 3.50 to 3.60 Å)", "O2": "1 Te at 1.94 Å and 4 Ba at 2.55 to 3.26 Å", "O3": "1 Te at 1.95 Å and 4 Ba at 2.59 to 3.19 Å"}, "shortest_distances_of_other_pairs_Å": {"Ba–Te": 3.67, "Ba–Ba": 3.69}, "lowest_mixture_of_other_formulas": [{"formula": "Ba2TeO5", "space_group": "C2/c", "share_of_atoms": 0.8, "formation_energy_eV_per_atom": -2.26, "structure_is_from": "OQMD"}, {"formula": "BaO", "space_group": "Fm-3m", "share_of_atoms": 0.2, "formation_energy_eV_per_atom": -2.759, "structure_is_from": "the Materials Project"}], "energy_above_that_mixture_meV_per_atom": -121}, "notes_on_the_results": {"notes": ["Through its 6 O, Ba1 shares faces with 6 Ba, edges with 2 Ba, and corners with 6 Te. Through its 11 O, Ba2 shares faces with 8 Ba and 3 Te, edges with 2 Ba and 1 Te, and corners with 10 Ba. Through its 6 O, Te shares faces with 6 Ba, edges with 2 Ba, and corners with 6 Ba.", "The crystal lies 16 meV per atom above another structure of this formula, one built by analogy with a form of Sr₃TeO₆, in space group P-1. That structure has a formation energy of −2.497 eV per atom and 16.6 Å³ per atom, and is listed with 80 atoms in its primitive cell. On its own mesh of k-points, that structure's gap is 4.1 eV in r²SCAN.", "No moments survive from a start with parallel spins.", "The band gap is indirect, from the zone-boundary point k = (0.5, 0, 0) to Γ. The least direct gap lies at Γ. Here k is in the reciprocal axes of the conventional cell."]}, "run_times": {"relaxation_and_ground_state": ["The learned potential PET-MAD, first guess at the structure, which DFT may not use (20 atoms): 12 s on 4 vCPUs (AMD EPYC).", "r²SCAN single point, 2 runs (20 atoms): 11 s (24 k-points) and 22 s (36 k-points, spin-polarised) on 4 vCPUs (AMD EPYC).", "r²SCAN single point (20 atoms, 120 k-points): 10 s on 16 vCPUs (AMD EPYC).", "r²SCAN relaxation (20 atoms, 36 k-points, 5 steps): 11 s on 16 vCPUs (AMD EPYC).", "r²SCAN single point with band energies, 2 runs (20 atoms, 36 k-points): 8 s (bands at 24 k-points) and 19 s (bands at 85 k-points) on 16 vCPUs (AMD EPYC).", "r²SCAN+SOC single point with band energies (20 atoms, 24 k-points, bands at 12 k-points): 20 s on 16 vCPUs (AMD EPYC).", "Together these used 21 vCPU-minutes."]}}